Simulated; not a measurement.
{"formula": "CaAgZnF6", "space_group": "P4_2nm", "property": "vacancy", "of": {"defect": "Ca vacancy", "charge": 0}, "method": {"name": "r²SCAN supercell, relaxed in a fixed cell", "program": "dft", "known_error": "In 25 pure metals the vacancy's energy was 0.3 eV from the measured one on average and up to 1.1 eV off, and five vacancies other than O's in compounds with a gap were 0.2 to 1.1 eV too low; no alloy or metallic compound was checked, and of magnetic compounds only two oxides, whose O vacancies were 0.3 and 0.9 eV too high."}, "notes": ["Only the neutral defect was calculated, though in a crystal with a gap a charged one may cost less.", "The remaining notes are on the crystal's structure and ground state.", "r²SCAN can choose the wrong magnetic order, or give one to a crystal that really has none."], "caution": "The crystal's structure or ground state is in some doubt; see the notes after the results.", "structure": {"cell": {"a": 4.909, "c": 10.37}, "sites": [["Ag", "2a", 0, 0, 0], ["Ca", "2a", 0, 0, 0.3291], ["Zn", "2a", 0, 0, 0.6667], ["F", "4c", 0.1862, 0.1862, 0.8161], ["F", "4c", 0.1974, 0.1974, 0.5089], ["F", "4c", 0.2163, 0.2163, 0.166]], "relaxed_in": "r²SCAN", "starting_structure": "a calculated one from the Alexandria database"}, "values": {"formation_energy_with_its_atom_put_in_its_element_eV": null, "element_as": null, "change_of_net_moment_muB": null}, "ground_state": {"method": "r²SCAN", "program": "dft", "energy_above_hull_meV_per_atom": 75, "magnetic_order": "antiferromagnetic"}, "notes_on_the_results": {"notes": ["Its energy isn't settled. The crystal itself has a lower form, into which the defect lets it relax. With the atom put back, the supercell of 108 atoms relaxes to 3 meV per atom under the crystal, or 0.32 eV in all. There F has moved furthest, by 0.46 Å, and to within 0.1 Å the space group is P1. In a supercell of 108 atoms that repeats every 11.0 Å, the calculation gave 11.68 eV for the vacancy, against fcc Ca (space group Fm-3m). The vacancy is set against the supercell relaxed without it, which lies 0.32 eV under the undistorted crystal. The cell's net moment changed by 2.00 μB. A lone vacancy's energy in this crystal may be very different, so nothing here counts as a value. A learned potential (PET-OMat) finds the crystal itself ready to distort, as DFT does, so DFT started from the undistorted crystal. There was no general search for other minima, and one may be lower. Four further starting structures for DFT had a new bond between two of the vacancy's anions. One of those gave the lowest form, though those anions moved apart again. Its lead over the other forms may include the crystal's own gain.", "The remaining notes are on the crystal's structure and ground state.", "Without a U, the gap in r²SCAN of a compound with moments on an open d shell can be several times too narrow."]}, "run_times": {"this_property": ["The learned potential PET-OMat, relaxations of a supercell with a vacancy (107 atoms, 1 defect position): 5.2 min on 16 vCPUs (AMD EPYC).", "r²SCAN relaxation in a fixed cell, 6 runs (8 k-points, spin-polarised): from 5.5 min (108 atoms, 8 steps) to 12 min (107 atoms, 13 steps) on 16 vCPUs (Intel Xeon), summing to 50 min.", "r²SCAN single point, 7 runs (spin-polarised): from 28 s (36 atoms, 24 k-points) to 14 min (107 atoms, 36 k-points) on 16 vCPUs (Intel Xeon), summing to 47 min.", "Together these used 27 vCPU-hours.", "Its runs, timed or not, include those on the perfect crystal, but not any shared ones behind its element's energy."]}}